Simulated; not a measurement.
{"formula": "Ce5RhGe2", "space_group": "Pnma", "property": "a calculation that gave no result", "of": {"calculation": "relaxation and ground state"}, "method": {"name": "r²SCAN", "program": "dft"}, "structure": {"cell": {"a": 12.342, "b": 8.932, "c": 7.985}, "sites": [["Ce", "4c", 0.0021, 0.25, 0.0319], ["Ce", "4c", 0.2063, 0.25, 0.6494], ["Ce", "4c", 0.2816, 0.25, 0.1658], ["Ce", "8d", 0.0712, 0.5317, 0.311], ["Rh", "4c", 0.0165, 0.25, 0.4262], ["Ge", "8d", 0.1718, 0.0003, 0.937]], "relaxed_in": null, "starting_structure": "a measured one from the Crystallography Open Database"}, "notes_on_the_results": {"notes": ["It was stopped before it finished."]}, "run_times": {"relaxation_and_ground_state": ["The learned potential PET-MAD, first guess at the structure, which DFT may not use (32 atoms): 12 s on 4 vCPUs (AMD EPYC).", "r²SCAN single point, 2 runs (32 atoms): 26 s (18 k-points, spin-polarised) and 27 s (72 k-points, light settings) on 16 vCPUs (AMD EPYC).", "r²SCAN single point (32 atoms, 18 k-points, spin-polarised): 42 min on 16 vCPUs (AMD EPYC).", "r²SCAN single point, 16 runs (spin-polarised): from 21 min (32 atoms, 64 k-points, light settings) to 2.8 h (64 atoms, 32 k-points, light settings) on 32 vCPUs, summing to 19 h.", "r²SCAN relaxation, with its SCF unconverged, 3 runs (32 atoms, spin-polarised): from 12 min (24 k-points) to 16 min (48 k-points) on 16 vCPUs (AMD EPYC), summing to 40 min.", "r²SCAN relaxation, unfinished (32 atoms, 72 k-points, spin-polarised): 5.0 h on 32 vCPUs (AMD EPYC).", "r²SCAN relaxation, 2 runs (32 atoms, spin-polarised): 76 min (24 k-points, 5 steps) and 2.1 h (48 k-points, 8 steps) on 32 vCPUs (AMD EPYC).", "r²SCAN single point, with its SCF unconverged, 17 runs (spin-polarised): from 13 min (32 atoms, 72 k-points, light settings) to 69 min (64 atoms, 32 k-points, light settings) on 16 vCPUs, summing to 7.1 h.", "Together these used 1014 vCPU-hours."]}}